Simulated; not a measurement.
{"formula": "Cd4SeS3", "space_group": "Pmn2_1", "property": "point defect", "of": {"defect": "S on Se's site"}, "method": {"name": "r²SCAN+rVV10 supercell at one k-point, searched from several starting structures in PBEsol, corrected for its size, and set against HSE06's band edges", "program": "VASP 6.6.1, with our DFT code for the band edges and the permittivity, and pydefect 0.10.1 for the correction"}, "notes": ["Charges from +2 to −2 were calculated, in a supercell of 48 atoms whose images lie 9.9 Å apart. There, at one mean-value k-point, away from Γ, VASP relaxed 17 defect structures with PBEsol, and then, with r²SCAN+rVV10, the best at each charge that the defect held. A relaxation stops, often at its first step in the second functional, once it is predicted to gain under 4 meV more in the first or 8 meV in the second, and that gain is counted. One that runs out of steps may have up to 50 meV left. The size correction (after Kumagai and Oba) uses a static permittivity of 8.8 to 9.4 by axis.", "An electron that might trap itself beside it wasn't sought. Only the nearest neighbours are listed, so longer bonds may be left out.", "The remaining notes are on the crystal's structure and ground state.", "The gap in r²SCAN+rVV10 is typically 20 to 30% too narrow, by our tests."], "structure": {"cell": {"a": 8.371, "b": 7.25, "c": 6.812}, "sites": [["Cd", "2a", 0, 0.163, 0], ["Cd", "2a", 0, 0.8217, 0.4838], ["Cd", "4b", 0.2439, 0.6624, 0.9828], ["Se", "2a", 0, 0.1649, 0.6116], ["S", "2a", 0, 0.8295, 0.1113], ["S", "4b", 0.2491, 0.3342, 0.1104]], "relaxed_in": "r²SCAN+rVV10", "starting_structure": "a calculated one from the Alexandria database"}, "values": {"host_band_gap_eV": 2.04, "stable_charges": [0], "transition_levels": [], "formation_energy_with_fermi_level_at_valence_band_top_eV": {"+2": 0.77, "0": -0.03}, "formation_energy_with_fermi_level_in_mid_gap_eV": -0.03, "growth_for_these_energies": {"favours_the_defect": "most", "chemical_potentials_from_elements_at_0_K_eV": {"S": -0.12, "Se": 0.0}, "in_equilibrium_with": ["solid CdS from the Materials Project", "solid CdSe from the Materials Project"]}}, "ground_state": {"method": "r²SCAN+rVV10", "program": "our DFT code", "energy_above_hull_meV_per_atom": 2, "magnetic_order": "none"}, "notes_on_the_results": {"notes": ["Aligned by the mean electrostatic potential, HSE06's valence-band top lies 0.34 eV below r²SCAN+rVV10's, and its conduction-band bottom 0.26 eV above r²SCAN+rVV10's, whose gap is 1.45 eV with the supercell's settings. Unless it is said below, a deep level stays put while those edges move, so its depth changes by that edge's shift.", "The defect is neutral at every Fermi level, with no level in the gap. No positive state was found to be stable in the gap (though the crossing (+2/0) lies only 0.40 eV inside the valence band).", "At a charge of 0, it has 4 Cd at 2.55 Å, where Se had 4 Cd at 2.64 Å.", "These energies put the crystal 2 meV per atom above its competing phases of other formulas, which is within the functional's error, so it is taken as level with them, which narrows the chemical potentials' range or fixes them.", "When neutral it costs about nothing, so it mixes freely with the host."], "on_the_method": {"known_error": "This sort of defect wasn't checked systematically, but donors' levels deeper than 0.1 eV were 0.4 eV from measured ones on average, and anion vacancies' 0.6 eV; formation energies were 0.5 eV off for Schottky and Frenkel pairs, nearly all in halides, and a like calculation of neutral oxygen vacancies was 0.8 eV off."}}, "run_times": {"this_property": ["Our DFT code, r²SCAN single point, 2 runs (16 atoms): 15 s (24 k-points) and 40 s (96 k-points) on 4 vCPUs (AMD EPYC).", "Our DFT code, r²SCAN single point with band energies (16 atoms, 24 k-points, bands at 72 k-points): 18 s on 16 vCPUs (AMD EPYC).", "Our DFT code, r²SCAN single point with band energies (16 atoms, 24 k-points, bands at 5 k-points): 21 s on 4 vCPUs (AMD EPYC).", "Our DFT code, HSE06 single point (16 atoms, 36 k-points): 2.8 min on 16 vCPUs (AMD EPYC).", "Our DFT code, r²SCAN single point with band energies (16 atoms, 54 k-points, bands at 4 k-points): 33 s on 4 vCPUs (Intel Xeon Platinum 8259CL).", "Our DFT code, r²SCAN DFPT Γ-point phonons, permittivity and Born charges with their ground state (16 atoms, 36 k-points, 100-point k-mesh for the density and further k-points of its own for the field's response): 7.2 min on 4 vCPUs (Intel Xeon 6975P-C).", "pydefect, finite-size charge corrections, 14 runs: 2 to 3 s each on 4 vCPUs, summing to 30 s.", "Its runs, timed or not, include those on the perfect crystal, and any on an element, but not those behind its hull of competing phases."]}}